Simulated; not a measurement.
{"formula": "Rb2Zn3O4", "space_group": "C2/c", "property": "Bader charges", "method": {"name": "r²SCAN, with Bader's analysis of the density", "program": "our DFT code", "known_error": "In our tests on over 100 crystals, our DFT code's and VASP's mean charges of an element differed by 0.01 e in the median, and by about 0.3 e at most, in perchlorates, where our DFT code's match a calculation with all the electrons."}, "notes": ["A Bader charge is not an oxidation state: in a salt it's usually smaller, and in an alloy it also counts how the atoms share the space.", "Our own script averages the atoms' charges, and gives any maximum of the density on a bond between two like atoms of a non-metal or metalloid to those atoms.", "The remaining notes are on the crystal's structure and ground state.", "The gap of an oxide of Zn, Cd, In or tetravalent Sn in r²SCAN is often half the real one."], "structure": {"cell": {"a": 15.214, "b": 6.491, "c": 5.735, "beta": 101.25}, "sites": [["Rb", "8f", 0.1156, 0.1334, 0.5005], ["Zn", "4e", 0, 0.5162, 0.25], ["Zn", "8f", 0.1948, 0.3855, 0.0888], ["O", "8f", 0.0644, 0.3427, 0.0406], ["O", "8f", 0.2409, 0.3799, 0.7894]], "relaxed_in": "r²SCAN", "starting_structure": "a calculated one from the Materials Project"}, "values": {"mean_charges_e": {"Rb": 0.82, "Zn": 1.22, "O": -1.33}, "mean_basin_volumes_Å3": {"Rb": 23.5, "Zn": 10.9, "O": 14.8}}, "ground_state": {"method": "r²SCAN", "program": "our DFT code", "energy_above_hull_meV_per_atom": 0, "magnetic_order": "none"}, "run_times": {"this_property": ["Our DFT code, r²SCAN single point with Bader charges (18 atoms, 144 k-points): 12 s on 16 vCPUs (AMD EPYC)."]}}